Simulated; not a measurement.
{"material": "NbGe₂ on AlP(001)", "family": "semiconductors under one contact", "design": {"semiconductor": "AlP", "face": "(001)", "contact": "NbGe2"}, "name": "NbGe₂ on AlP(001)", "semiconductor": "AlP", "semiconductor_face": "(001)", "contact": "NbGe2", "contact_structure": "CrSi₂ type", "contact_space_group": "P6_222", "spin": "none, so any magnetic order is left out", "terminating_element": null, "segregated_element": null, "method": "Periodic cells of alternating semiconductor and contact, each with two interfaces and its own orientation of the contact, which takes the strain. The learned potential PET-MAD chose each cell's endings and arrangement. Our DFT code then relaxed all but the semiconductor's middle in r²SCAN (PAW, 480 eV). A barrier joins r²SCAN's Fermi level to the bulk's HSE06 band edges through the electrostatic potential in that middle, with spin–orbit coupling in the valence edge. It and the interface energy are means of the cell's two interfaces. The interface energy is against the bulk semiconductor and the strained contact, whose strain energy is the learned potential's, at the chemical potentials given, which are in the middle of any range that is left free, and against the pure element for any added atoms. That with no reservoir has each cell at the potentials that favour it least, of those that the two crystals allow. A relaxation has settled once its forces are under 0.12 eV/Å and the next step promises under 0.03 eV, or once they are under 0.35 eV/Å and two steps have gained under 0.03 eV.", "check_against_measurements": {"summary": "The calculated electron barriers were compared with 84 published values, for cleanly laid metals and a few silicides on 16 semiconductors, and their difference between two semiconductors under one contact was 0.42 eV off (root mean square), or 0.38 eV without two partly finished cases. Diamond, SiC, GaN and ZnO were then set aside, as their barriers had been 0.6 to 1.2 eV off in separate checks of changing the contact, and on the other eleven it was 0.30 eV off, against 0.58 eV for predicting none, with barriers that were 0.16 eV too low on average, and nearly 0.4 eV on ZnS, ZnTe and CdTe. The difference between two contacts on one III–V crystal was worse than predicting none, and so was that between two nitrides or other such compounds on Si or Ge. On Ge, counting a later comparison, six of the seven contacts that were calculated under 0.35 eV measure 0.49 to 0.60. The ordered alloys, InAs, GaSb, AlSb, AlP, BP, BAs, BeTe, CdSe, the polar faces of CdS, compound contacts on any of these but Si and Ge, hole barriers, interface energies and the effect of changing the face are unchecked.", "properties": {"electron barrier": {"bar": "missed, with an error in a change of 0.42 eV, against a bar of 0.40 and 1.50 for predicting no change, once two partly finished cases are counted", "least_change_taken_as_resolved": "0.45 eV"}}, "failed": {"a barrier's change between two contacts on one III–V crystal": "an error in a change of 0.22 eV, against a bar of 0.40 and 0.17 for predicting no change", "a barrier's change between two nitrides or other such compounds on Si or Ge": "an error in a change of 0.36 eV, against a bar of 0.40 and 0.26 for predicting no change"}}, "notes": ["with one cell, the barrier is that of the arrangement found, and another search could give a different one", "every interface is clean and at 0 K; the search lets the outer 3 to 4 Å of each crystal mix, which for a reactive metal can take up most or all of the contact, as that may be only 11 Å thick", "the search is short and can miss the lowest arrangement, and the barriers have no image lowering or band bending", "the k-mesh is shifted to leave out the zone's centre, so states at a band's very edge aren't sampled; a negative barrier means that the Fermi level lies in the band, and its size is rough", "VASP supplied the band edges' small steps from the k-mesh to the true extrema, and the spin–orbit shift"], "caution": "Some of these results are doubtful; see the notes after them.", "electron_barrier_eV": 0.55, "hole_barrier_eV": 1.71, "hse06_band_gap_eV": 2.26, "interface_energy_J_per_m2": 1.33, "interface_energy_with_no_reservoir_J_per_m2": 2.0, "values_are": "means over the cells", "cells_without_a_result": 0, "barrier_standard_error_eV": 0.14, "barrier_standard_error_is": "from the 0.14 eV by which such a contact's cells usually scatter", "chemical_potentials_against_the_elements_eV": {"Al": -0.75, "P": -0.75, "Nb": -0.49, "Ge": -0.25}, "cells": [{"contact_face": "(10-11)", "contact_strains_percent": [3.6, -3.7], "area_angstrom2": 119.8, "formula": "Al64Ge58Nb37P72", "electron_barrier_eV": 0.55, "hole_barrier_eV": 1.71, "interface_energy_J_per_m2": 1.33, "rough_electron_barriers_at_the_semiconductors_upper_and_lower_faces_from_the_field_in_its_middle_eV": [0.68, 0.41], "k_mesh": [2, 2, 1], "largest_force_eV_per_angstrom": 0.057, "relaxation_settled": true, "thickest_mixed_layer_angstrom": 0.1, "contact_atoms": 95, "contact_atoms_over_3.6_angstrom_from_the_semiconductors": 59, "structure_from_the_learned_potential": {"lattice_angstrom": [[7.738, 7.738, 0.0], [-7.738, 7.738, 0.0], [0.376, 0.882, 36.505]], "species": ["Ge", "Ge", "Ge", "Ge", "Ge", "Ge", "Ge", "Ge", "Ge", "Ge", "Ge", "Ge", "Nb", "Nb", "Nb", "Ge", "Ge", "Ge", "Nb", "Nb", "Nb", "Nb", "Nb", "Nb", "Ge", "Ge", "P", "P", "P", "Nb", "P", "P", "P", "P", "P", "Al", "Al", "Al", "Al", "Al", "Al", "Al", "Al", "P", "P", "P", "P", "P", "P", "P", "P", "Al", "Al", "Al", "Al", "Al", "Al", "Al", "Al", "P", "P", "P", "P", "P", "P", "P", "P", "Al", "Al", "Al", "Al", "Al", "Al", "Al", "Al", "P", "P", "P", "P", "P", "P", "P", "P", "Al", "Al", "Al", "Al", "Al", "Al", "Al", "Al", "P", "P", "P", "P", "P", "P", "P", "P", "Al", "Al", "Al", "Al", "Al", "Al", "Al", "Al", "P", "P", "P", "P", "P", "P", "P", "P", "Al", "Al", "Al", "Al", "Al", "Al", "Al", "Al", "P", "P", "P", "P", "P", "P", "P", "P", "Al", "Al", "Al", "Al", "Al", "Al", "Al", "Al", "P", "P", "P", "P", "P", "P", "P", "P", "Al", "Al", "Al", "Al", "Al", "Al", "Al", "Al", "P", "P", "P", "P", "P", "P", "P", "P", "Ge", "Ge", "Nb", "Nb", "Nb", "Nb", "Nb", "Nb", "Ge", "Ge", "Nb", "Ge", "Nb", "Nb", "Ge", "Ge", "Ge", "Ge", "Ge", "Ge", "Ge", "Ge", "Ge", "Ge", "Ge", "Ge", "Ge", "Ge", "Ge", "Nb", "Nb", "Nb", "Nb", "Nb", "Nb", "Nb", "Nb", "Nb", "Ge", "Ge", "Ge", "Ge", "Ge", "Ge", "Ge", "Ge", "Ge", "Ge", "Ge", "Ge", "Ge", "Ge", "Ge", "Ge", "Ge", "Ge", "Nb", "Nb", "Nb", "Nb", "Nb", "Nb", "Nb", "Nb", "Nb", "Ge", "Ge", "Ge"], "cartesian_positions_angstrom": [[0.384, 10.897, -14.672], [2.999, 3.174, -14.644], [-2.254, 3.212, -14.481], [4.293, 6.049, -13.966], [4.226, 8.741, -13.994], [-6.055, 6.142, -13.938], [-0.978, 8.81, -13.997], [-0.858, 6.144, -13.926], [-6.062, 8.771, -13.823], [0.399, 3.887, -13.493], [-2.125, 11.646, -13.193], [2.945, 11.724, -13.248], [-3.497, 9.445, -12.956], [1.529, 9.404, -12.779], [-0.947, 1.718, -12.771], [1.653, 6.757, -12.62], [-3.393, 6.936, -12.632], [6.74, 6.838, -12.59], [0.336, 12.306, -12.308], [3.024, 4.496, -12.195], [-2.206, 4.742, -12.056], [4.22, 7.579, -11.711], [-0.744, 7.716, -11.721], [-5.981, 7.476, -11.505], [0.706, 3.712, -11.074], [4.967, 10.171, -10.883], [-0.122, 10.106, -10.726], [2.846, 9.199, -10.641], [-4.067, 9.923, -10.61], [2.323, 11.617, -10.614], [0.152, 1.497, -10.374], [-4.002, 5.954, -10.324], [-0.283, 5.779, -10.248], [0.26, 13.561, -10.158], [3.91, 5.683, -10.166], [-2.059, 9.809, -9.219], [1.873, 5.754, -8.949], [-1.822, 13.531, -8.926], [-5.714, 9.656, -8.949], [1.412, 9.597, -8.829], [-2.126, 5.821, -8.819], [-1.708, 1.887, -8.801], [-5.726, 5.884, -8.634], [-1.965, 7.88, -7.662], [-1.892, 11.572, -7.603], [1.999, 11.534, -7.526], [1.832, 7.682, -7.528], [1.92, 3.84, -7.555], [5.797, 7.694, -7.504], [-1.909, 3.866, -7.486], [-5.767, 7.835, -7.414], [-0.019, 0.006, -6.116], [0.018, 3.875, -6.133], [-3.821, 3.84, -6.123], [-3.804, 7.768, -6.133], [3.889, 3.866, -6.189], [3.828, 7.742, -6.164], [-0.082, 7.738, -6.16], [-0.001, 11.598, -6.167], [0.0, 1.935, -4.788], [0.0, 5.804, -4.788], [-3.869, 5.804, -4.788], [-3.869, 9.673, -4.788], [3.869, 5.804, -4.788], [3.869, 9.673, -4.788], [0.0, 9.673, -4.788], [0.0, 13.542, -4.788], [1.935, 13.542, -3.42], [1.935, 1.935, -3.42], [5.804, 9.673, -3.42], [-1.935, 5.804, -3.42], [-1.935, 9.673, -3.42], [-1.935, 13.542, -3.42], [1.935, 5.804, -3.42], [1.935, 9.673, -3.42], [-5.804, 7.738, -2.052], [1.935, 3.869, -2.052], [-1.935, 3.869, -2.052], [-1.935, 7.738, -2.052], [-1.935, 11.608, -2.052], [5.804, 7.738, -2.052], [1.935, 7.738, -2.052], [1.935, 11.608, -2.052], [-3.869, 3.869, -0.684], [-3.869, 7.738, -0.684], [0.0, 0.0, -0.684], [0.0, 3.869, -0.684], [0.0, 7.738, -0.684], [0.0, 11.608, -0.684], [3.869, 3.869, -0.684], [3.869, 7.738, -0.684], [-3.869, 5.804, 0.684], [-3.869, 9.673, 0.684], [0.0, 1.935, 0.684], [0.0, 5.804, 0.684], [0.0, 9.673, 0.684], [0.0, 13.542, 0.684], [3.869, 5.804, 0.684], [3.869, 9.673, 0.684], [5.804, 9.673, 2.052], [-1.935, 5.804, 2.052], [-5.804, 5.804, 2.052], [1.935, 1.935, 2.052], [1.935, 5.804, 2.052], [1.935, 9.673, 2.052], [-1.935, 9.673, 2.052], [5.804, 5.804, 2.052], [-1.935, 3.869, 3.42], [-1.935, 7.738, 3.42], [-5.804, 7.738, 3.42], [1.935, 3.869, 3.42], [1.935, 7.738, 3.42], [1.935, 11.608, 3.42], [-1.935, 11.608, 3.42], [5.804, 7.738, 3.42], [0.0, 0.0, 4.788], [0.0, 3.869, 4.788], [-3.869, 3.869, 4.788], [-3.869, 7.738, 4.788], [3.869, 3.869, 4.788], [3.869, 7.738, 4.788], [0.0, 7.738, 4.788], [0.0, 11.608, 4.788], [-0.002, 1.944, 6.174], [0.019, 5.826, 6.17], [-3.866, 5.813, 6.149], [-3.898, 9.662, 6.156], [3.886, 5.804, 6.173], [3.845, 9.667, 6.154], [0.021, 9.648, 6.183], [-0.011, 13.54, 6.16], [-1.954, 9.574, 7.482], [1.931, 13.516, 7.497], [-1.964, 1.963, 7.503], [-1.931, 5.874, 7.507], [1.96, 5.837, 7.539], [5.813, 5.833, 7.556], [1.927, 1.948, 7.557], [1.957, 9.644, 7.582], [-1.946, 11.507, 8.777], [-1.997, 3.939, 8.808], [-5.789, 7.7, 8.872], [5.838, 7.814, 8.926], [1.945, 11.612, 8.936], [1.888, 3.918, 8.95], [2.064, 7.708, 9.001], [-1.959, 7.734, 9.014], [-3.827, 11.625, 10.174], [-0.062, 11.485, 10.191], [-0.128, 3.852, 10.225], [0.057, 15.39, 10.269], [0.078, 7.65, 10.29], [-3.845, 4.07, 10.317], [-3.967, 7.603, 10.381], [4.02, 7.849, 10.492], [-0.59, 13.402, 11.442], [4.804, 5.719, 11.542], [-4.481, 9.675, 11.585], [-0.438, 5.758, 11.668], [0.259, 9.634, 11.686], [4.65, 10.029, 11.702], [-4.293, 5.812, 11.989], [0.263, 1.175, 12.293], [2.4, 8.683, 12.578], [-2.56, 8.804, 12.577], [-0.711, 3.452, 12.833], [2.189, 11.29, 12.855], [-3.22, 11.402, 12.969], [0.801, 14.318, 13.366], [-1.935, 6.484, 13.443], [3.404, 6.557, 13.521], [1.891, 4.427, 13.566], [-0.59, 12.128, 13.863], [-5.679, 9.55, 13.93], [-3.152, 4.318, 14.042], [-0.556, 9.526, 14.081], [4.533, 9.497, 14.152], [6.003, 7.3, 14.369], [0.813, 7.274, 14.389], [-4.368, 7.347, 14.456], [-0.465, 5.055, 15.172], [2.081, 12.837, 15.171], [-0.616, 2.411, 15.18], [2.027, 10.203, 15.211], [4.681, 5.124, 15.261], [-3.094, 10.218, 15.259], [-6.955, 8.051, 15.767], [-1.797, 7.998, 15.831], [3.338, 8.001, 15.889], [-3.166, 3.252, 16.44], [2.029, 3.278, 16.278], [-0.542, 11.021, 16.367], [1.987, 5.857, 16.426], [-0.534, 13.62, 16.43], [-3.178, 5.868, 16.438], [5.898, 8.778, 17.066], [-4.43, 8.796, 17.046], [0.725, 8.776, 17.048], [-0.598, 3.976, 17.65], [-3.139, 11.728, 17.676], [2.011, 11.734, 17.647], [-0.571, 6.577, 17.664], [4.62, 6.589, 17.682], [-5.731, 6.607, 17.651], [0.802, 1.817, 18.204], [-1.79, 9.544, 18.235], [3.331, 9.543, 18.276], [2.041, 4.736, 18.844], [-0.514, 12.496, 18.85], [-3.101, 4.742, 18.888], [2.041, 7.325, 18.865], [7.23, 7.352, 18.875], [-3.105, 7.341, 18.866], [-1.785, 2.52, 19.517], [-4.404, 10.277, 19.478], [0.777, 10.266, 19.495], [-0.595, 5.465, 20.077], [4.613, 5.502, 20.058], [2.02, 13.249, 20.048], [4.584, 8.105, 20.091], [-5.73, 8.106, 20.108], [-0.57, 8.079, 20.084], [0.742, 3.279, 20.686], [-1.844, 11.039, 20.648], [3.285, 11.045, 20.714], [2.046, 6.221, 21.28], [-0.553, 13.974, 21.284], [-3.143, 6.231, 21.299], [2.016, 8.803, 21.391], [-0.539, 1.086, 21.426], [-3.18, 8.822, 21.326]]}, "structure_relaxed_in_r2scan": {"lattice_angstrom": [[7.738, 7.738, 0.0], [-7.738, 7.738, 0.0], [0.365, 0.832, 36.502]], "species": ["Ge", "Ge", "Ge", "Ge", "Ge", "Ge", "Ge", "Ge", "Ge", "Ge", "Ge", "Ge", "Nb", "Nb", "Nb", "Ge", "Ge", "Ge", "Nb", "Nb", "Nb", "Nb", "Nb", "Nb", "Ge", "Ge", "P", "P", "P", "Nb", "P", "P", "P", "P", "P", "Al", "Al", "Al", "Al", "Al", "Al", "Al", "Al", "P", "P", "P", "P", "P", "P", "P", "P", "Al", "Al", "Al", "Al", "Al", "Al", "Al", "Al", "P", "P", "P", "P", "P", "P", "P", "P", "Al", "Al", "Al", "Al", "Al", "Al", "Al", "Al", "P", "P", "P", "P", "P", "P", "P", "P", "Al", "Al", "Al", "Al", "Al", "Al", "Al", "Al", "P", "P", "P", "P", "P", "P", "P", "P", "Al", "Al", "Al", "Al", "Al", "Al", "Al", "Al", "P", "P", "P", "P", "P", "P", "P", "P", "Al", "Al", "Al", "Al", "Al", "Al", "Al", "Al", "P", "P", "P", "P", "P", "P", "P", "P", "Al", "Al", "Al", "Al", "Al", "Al", "Al", "Al", "P", "P", "P", "P", "P", "P", "P", "P", "Al", "Al", "Al", "Al", "Al", "Al", "Al", "Al", "P", "P", "P", "P", "P", "P", "P", "P", "Ge", "Ge", "Nb", "Nb", "Nb", "Nb", "Nb", "Nb", "Ge", "Ge", "Nb", "Ge", "Nb", "Nb", "Ge", "Ge", "Ge", "Ge", "Ge", "Ge", "Ge", "Ge", "Ge", "Ge", "Ge", "Ge", "Ge", "Ge", "Ge", "Nb", "Nb", "Nb", "Nb", "Nb", "Nb", "Nb", "Nb", "Nb", "Ge", "Ge", "Ge", "Ge", "Ge", "Ge", "Ge", "Ge", "Ge", "Ge", "Ge", "Ge", "Ge", "Ge", "Ge", "Ge", "Ge", "Ge", "Nb", "Nb", "Nb", "Nb", "Nb", "Nb", "Nb", "Nb", "Nb", "Ge", "Ge", "Ge"], "cartesian_positions_angstrom": [[0.407, 10.879, -14.681], [3.009, 3.143, -14.662], [-2.2, 3.186, -14.523], [4.236, 6.054, -13.986], [4.279, 8.726, -14.004], [-6.053, 6.127, -13.943], [-0.944, 8.76, -14.049], [-0.827, 6.102, -13.956], [-6.008, 8.745, -13.851], [0.439, 3.84, -13.521], [-2.132, 11.649, -13.385], [2.957, 11.664, -13.266], [-3.429, 9.434, -12.931], [1.489, 9.381, -12.78], [-0.9, 1.654, -12.778], [1.605, 6.701, -12.654], [-3.431, 6.883, -12.702], [6.722, 6.794, -12.623], [0.335, 12.3, -12.331], [3.03, 4.485, -12.224], [-2.169, 4.714, -12.108], [4.232, 7.557, -11.699], [-0.754, 7.685, -11.741], [-5.988, 7.466, -11.526], [0.688, 3.769, -11.092], [5.022, 10.141, -10.908], [-0.082, 10.038, -10.682], [2.889, 9.26, -10.716], [-4.063, 9.883, -10.599], [2.305, 11.655, -10.622], [0.196, 1.534, -10.39], [-3.988, 5.939, -10.333], [-0.287, 5.822, -10.191], [0.259, 13.551, -10.17], [3.876, 5.658, -10.152], [-2.043, 9.794, -9.233], [1.85, 5.763, -8.942], [-1.822, 13.524, -8.94], [-5.701, 9.623, -8.941], [1.5, 9.582, -8.84], [-2.143, 5.832, -8.801], [-1.67, 1.9, -8.801], [-5.725, 5.923, -8.662], [-1.984, 7.877, -7.634], [-1.905, 11.57, -7.605], [1.989, 11.554, -7.542], [1.835, 7.684, -7.519], [1.92, 3.831, -7.563], [5.805, 7.698, -7.517], [-1.917, 3.869, -7.479], [-5.776, 7.833, -7.39], [-0.029, 0.004, -6.119], [0.02, 3.875, -6.144], [-3.84, 3.838, -6.134], [-3.811, 7.766, -6.126], [3.887, 3.866, -6.202], [3.836, 7.744, -6.176], [-0.09, 7.742, -6.166], [-0.002, 11.598, -6.186], [0.0, 1.935, -4.788], [0.0, 5.804, -4.788], [-3.869, 5.804, -4.788], [-3.869, 9.673, -4.788], [3.869, 5.804, -4.788], [3.869, 9.673, -4.788], [0.0, 9.673, -4.788], [0.0, 13.542, -4.788], [1.935, 13.542, -3.42], [1.935, 1.935, -3.42], [5.804, 9.673, -3.42], [-1.935, 5.804, -3.42], [-1.935, 9.673, -3.42], [-1.935, 13.542, -3.42], [1.935, 5.804, -3.42], [1.935, 9.673, -3.42], [-5.804, 7.738, -2.052], [1.935, 3.869, -2.052], [-1.935, 3.869, -2.052], [-1.935, 7.738, -2.052], [-1.935, 11.608, -2.052], [5.804, 7.738, -2.052], [1.935, 7.738, -2.052], [1.935, 11.608, -2.052], [-3.869, 3.869, -0.684], [-3.869, 7.738, -0.684], [0.0, 0.0, -0.684], [0.0, 3.869, -0.684], [0.0, 7.738, -0.684], [0.0, 11.608, -0.684], [3.869, 3.869, -0.684], [3.869, 7.738, -0.684], [-3.869, 5.804, 0.684], [-3.869, 9.673, 0.684], [0.0, 1.935, 0.684], [0.0, 5.804, 0.684], [0.0, 9.673, 0.684], [0.0, 13.542, 0.684], [3.869, 5.804, 0.684], [3.869, 9.673, 0.684], [5.804, 9.673, 2.052], [-1.935, 5.804, 2.052], [-5.804, 5.804, 2.052], [1.935, 1.935, 2.052], [1.935, 5.804, 2.052], [1.935, 9.673, 2.052], [-1.935, 9.673, 2.052], [5.804, 5.804, 2.052], [-1.935, 3.869, 3.42], [-1.935, 7.738, 3.42], [-5.804, 7.738, 3.42], [1.935, 3.869, 3.42], [1.935, 7.738, 3.42], [1.935, 11.608, 3.42], [-1.935, 11.608, 3.42], [5.804, 7.738, 3.42], [0.0, 0.0, 4.788], [0.0, 3.869, 4.788], [-3.869, 3.869, 4.788], [-3.869, 7.738, 4.788], [3.869, 3.869, 4.788], [3.869, 7.738, 4.788], [0.0, 7.738, 4.788], [0.0, 11.608, 4.788], [-0.001, 1.949, 6.167], [0.015, 5.822, 6.162], [-3.868, 5.816, 6.148], [-3.894, 9.661, 6.155], [3.883, 5.806, 6.162], [3.843, 9.674, 6.149], [0.011, 9.65, 6.176], [-0.011, 13.542, 6.149], [-1.955, 9.577, 7.503], [1.923, 13.532, 7.502], [-1.965, 1.997, 7.504], [-1.93, 5.88, 7.515], [1.956, 5.833, 7.536], [5.813, 5.831, 7.548], [1.928, 1.934, 7.558], [1.946, 9.639, 7.577], [-1.941, 11.516, 8.785], [-1.998, 3.963, 8.838], [-5.807, 7.704, 8.89], [5.83, 7.828, 8.877], [1.933, 11.619, 8.903], [1.91, 3.906, 8.932], [2.032, 7.704, 8.984], [-1.966, 7.732, 9.028], [-3.82, 11.638, 10.183], [-0.047, 11.515, 10.205], [-0.088, 3.878, 10.226], [0.012, 15.419, 10.272], [0.064, 7.641, 10.329], [-3.892, 4.09, 10.317], [-3.973, 7.618, 10.4], [4.005, 7.844, 10.415], [-0.587, 13.442, 11.436], [4.784, 5.748, 11.491], [-4.502, 9.683, 11.585], [-0.313, 5.75, 11.75], [0.309, 9.646, 11.689], [4.553, 9.996, 11.621], [-4.402, 5.835, 12.006], [0.149, 1.18, 12.33], [2.468, 8.676, 12.565], [-2.567, 8.836, 12.618], [-0.71, 3.483, 12.842], [2.147, 11.285, 12.848], [-3.225, 11.423, 12.975], [0.841, 14.307, 13.379], [-1.914, 6.509, 13.471], [3.423, 6.538, 13.557], [1.874, 4.44, 13.659], [-0.577, 12.148, 13.851], [-5.687, 9.554, 13.912], [-3.18, 4.342, 13.975], [-0.528, 9.547, 14.084], [4.562, 9.495, 14.105], [5.976, 7.293, 14.484], [0.799, 7.314, 14.455], [-4.351, 7.378, 14.487], [-0.493, 5.074, 15.164], [2.08, 12.838, 15.168], [-0.56, 2.422, 15.183], [2.046, 10.214, 15.195], [4.672, 5.107, 15.28], [-3.082, 10.216, 15.248], [-6.937, 8.06, 15.787], [-1.787, 8.037, 15.856], [3.356, 8.047, 15.897], [-3.152, 3.241, 16.388], [2.011, 3.265, 16.262], [-0.558, 11.026, 16.355], [2.019, 5.862, 16.393], [-0.519, 13.623, 16.418], [-3.134, 5.868, 16.396], [5.923, 8.76, 17.052], [-4.395, 8.784, 17.049], [0.744, 8.776, 17.028], [-0.572, 3.951, 17.595], [-3.15, 11.701, 17.656], [2.018, 11.707, 17.616], [-0.585, 6.57, 17.66], [4.58, 6.586, 17.681], [-5.742, 6.594, 17.653], [0.811, 1.788, 18.193], [-1.786, 9.516, 18.228], [3.358, 9.528, 18.247], [2.056, 4.702, 18.835], [-0.506, 12.468, 18.841], [-3.091, 4.713, 18.864], [2.058, 7.307, 18.84], [7.256, 7.321, 18.842], [-3.084, 7.308, 18.859], [-1.766, 2.498, 19.487], [-4.391, 10.238, 19.478], [0.796, 10.238, 19.474], [-0.606, 5.407, 20.046], [4.581, 5.456, 20.026], [2.012, 13.19, 20.035], [4.578, 8.073, 20.092], [-5.74, 8.063, 20.105], [-0.541, 8.039, 20.067], [0.758, 3.208, 20.673], [-1.847, 11.0, 20.624], [3.325, 10.99, 20.687], [2.05, 6.175, 21.254], [-0.535, 13.913, 21.245], [-3.138, 6.164, 21.307], [2.009, 8.771, 21.381], [-0.579, 1.024, 21.407], [-3.169, 8.768, 21.313]]}}], "notes_on_the_results": {"notes": ["in cell 1 the two interfaces together are rich in the semiconductor's anions, as the search could choose among a face's endings and add atoms; a real contact with fewer to draw on could have another barrier", "the search could add or remove atoms at the chemical potentials given, as if from a reservoir, and the interface energy includes what that gained; had the two crystals been their only source, with pure elements left over, the same cells would give 2.00 J/m², or less if those elements reacted in turn"]}, "run_times": ["structure search with the learned potential PET-MAD (231 atoms): 2,516 s on 16 vCPUs (AMD EPYC).", "r²SCAN relaxation in our DFT code (231 atoms): 463 s on 16 vCPUs (AMD EPYC).", "r²SCAN single point in our DFT code (231 atoms): 731 s on 16 vCPUs (AMD EPYC)."]}